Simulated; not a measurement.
{"material": "amorphous Sn₄₄In₃₉Ga₁₇ oxide", "family": "amorphous oxide semiconductors", "design": {"base": "Sn", "second": "In", "second_percent": 39, "third": "Ga", "third_percent": 17, "fourth": null, "fourth_percent": 0}, "nominal_atomic_percent": {"Ga": 6.25, "In": 14.34, "O": 63.24, "Sn": 16.18}, "method": "One cell of this glass, which learned potentials quenched from the melt and DFT then relaxed. One cell's values scatter about the glass's. Springs kept the hot anions from pairing. So fast a quench leaves more disorder than a real glass has, and the composition may really crystallise or unmix. VASP then calculated the cells in r²SCAN+rVV10 at one k-point, without spin. A cell counts as relaxed if no force is over 0.15 eV/Å. A learned potential proposes how the ions follow a strain or a field, and directions in which it slides are pinned. That can leave one cell's modulus a fifth too high. The moduli are Voigt's averages, an upper bound. Neighbours are counted within 1.32 times the cation's usual distance to its three nearest anions, and their means are over the cations. The mean bond length averages each kind of bond's median. The formation energy is from the elements' crystals and molecules, whose runs had their own cutoff and k-meshes, with no correction. The electrons' responses are plain r²SCAN's. ε∞ is from our DFT code, by perturbation theory on a 3×3×3 mesh, with the cells as VASP had relaxed them. The ions' part of κ is VASP's, with Born charges from a finite field at one k-point. The spectrum is VASP's, of independent electrons on a 3×3×3 mesh, with the empty bands raised by HSE06's shift. Tauc's line is fitted where α is 30,000 to 200,000 per cm, and no gap is given where it ends well below the cells' lowest transitions. The index is at 633 nm, from our DFT code's ε∞, with that spectrum's dispersion.", "check_against_measurements": {"summary": "Against measurements on dense films and bulk glasses of oxides and oxynitrides, this method's mean error, and its root-mean-square error in a change, were: density 1% low and 5% (45 cases); Young's modulus 18% low and 21% (29 cases); index 1% high and 3% (34 cases); dielectric constant κ 3% low and 37% (76 cases); Tauc gap 13% low and 23% (31 cases, and 1 with no value). Over amorphous materials of all sorts, they were 1% high and 2% for 50 bond lengths, and 1% high and 13% for 53 coordination numbers. No formation energy or thermal conductivity was compared. Those cases had ε∞ from VASP's finite field at one k-point, so the index and κ with our DFT code's ε∞ haven't been compared with measurements.", "properties": {"density": {"bar": "met", "least_change_taken_as_resolved": "12%"}, "Young's modulus": {"bar": "missed, with an error in a change of 21% (23% among films), against a bar of 11% and 64% for predicting no change", "least_change_taken_as_resolved": "26%"}, "refractive index": {"bar": "missed, with an error in a change of 4.1% among films, against a bar of 3.5% and 19% for predicting no change", "least_change_taken_as_resolved": "7%"}, "dielectric constant κ": {"bar": "missed, with an error in a change of 37% (45% among films), against a bar of 15% and 90% for predicting no change", "least_change_taken_as_resolved": "57%"}, "mean bond length": {"bar": "missed, with an error in a change of 2.7% among films, against a bar of 2% and 22% for predicting no change", "least_change_taken_as_resolved": "4%"}, "mean coordination number": {"bar": "missed, with an error in a change of 13% (15% among films), against a bar of 10% and 69% for predicting no change", "least_change_taken_as_resolved": "17%"}}}, "atoms_in_the_cell": {"Ga": 7, "In": 15, "O": 65, "Sn": 16}, "density_g_per_cm3": 6.575, "youngs_modulus_gpa": 123.164, "mean_coordination": 5.632, "mean_bond_length_angstrom": 2.082, "formation_energy_ev_per_atom": -1.817, "static_dielectric_constant": 16.094, "refractive_index": 2.143, "bulk_modulus_gpa": 121.587, "shear_modulus_gpa": 46.262, "electronic_dielectric_constant": 4.335, "hse06_gap_between_levels_at_gamma_ev": 2.231, "failures": [], "structure_from_the_learned_potential": {"cubic_cell_side_angstrom": 10.931, "positions_angstrom": {"Ga": [[2.754, 5.829, 8.481], [6.142, 3.216, 4.068], [6.092, 9.014, 7.664], [4.822, 6.939, 10.697], [7.039, 6.172, 5.675], [7.131, 4.512, 1.407], [1.269, 3.332, 4.663]], "In": [[1.94, 4.265, 0.231], [0.576, 2.078, 7.767], [6.337, 5.257, 8.776], [9.841, 2.3, 1.006], [6.194, 7.701, 2.636], [9.941, 5.355, 2.131], [3.091, 0.668, 5.791], [8.239, 7.553, 0.158], [8.833, 10.427, 9.048], [10.133, 0.882, 4.207], [5.13, 10.154, 10.803], [0.808, 6.39, 4.892], [3.741, 4.779, 2.878], [4.753, 2.375, 0.806], [7.983, 9.086, 5.241]], "O": [[4.437, 10.027, 5.197], [7.357, 7.727, 7.02], [2.106, 9.75, 6.278], [7.684, 6.242, 1.769], [2.257, 4.886, 4.575], [10.887, 0.677, 6.135], [10.758, 0.494, 8.979], [9.447, 8.415, 9.595], [7.935, 1.193, 8.114], [0.692, 2.17, 3.4], [6.785, 10.269, 6.401], [8.416, 5.652, 8.777], [1.983, 6.192, 10.11], [4.467, 8.355, 7.385], [7.014, 9.92, 3.467], [7.33, 4.412, 4.755], [8.21, 0.66, 10.849], [9.29, 9.077, 1.543], [6.184, 3.191, 8.218], [9.038, 3.131, 10.146], [4.447, 8.976, 2.699], [8.842, 5.873, 6.159], [7.223, 7.391, 4.353], [3.107, 0.262, 0.512], [10.847, 7.666, 6.228], [5.358, 1.288, 9.943], [6.733, 9.0, 0.94], [2.272, 5.837, 1.875], [10.648, 4.409, 4.639], [2.56, 6.55, 6.717], [8.612, 3.724, 2.118], [0.862, 10.559, 3.081], [6.549, 6.839, 10.163], [10.07, 6.252, 0.146], [0.655, 1.129, 0.63], [1.93, 2.386, 6.074], [3.286, 4.171, 7.602], [5.682, 3.725, 2.337], [2.967, 2.971, 1.835], [4.397, 5.891, 9.288], [6.094, 1.447, 4.508], [0.205, 3.924, 1.251], [5.741, 5.518, 6.763], [6.597, 9.734, 9.25], [2.022, 7.988, 3.933], [10.042, 3.574, 7.43], [3.856, 8.449, 0.095], [3.641, 3.386, 10.264], [3.406, 0.921, 3.603], [4.767, 6.446, 1.654], [10.442, 6.953, 3.312], [1.161, 8.353, 1.167], [6.444, 3.728, 10.814], [9.027, 0.994, 2.484], [10.922, 6.394, 8.518], [9.303, 9.393, 7.212], [5.772, 0.579, 1.639], [8.495, 2.012, 5.452], [1.357, 9.15, 9.37], [9.878, 9.621, 4.501], [4.372, 6.707, 4.636], [4.486, 3.781, 4.626], [0.871, 3.638, 9.368], [4.743, 1.418, 6.946], [2.472, 1.2, 8.569]], "Sn": [[0.143, 9.647, 6.316], [4.123, 2.497, 8.55], [6.763, 1.303, 6.473], [5.126, 10.772, 3.48], [2.972, 7.764, 1.97], [9.056, 3.926, 5.741], [1.54, 0.084, 10.034], [9.275, 7.255, 7.666], [10.079, 4.63, 9.255], [3.933, 5.162, 5.94], [1.979, 1.1, 2.182], [10.883, 8.836, 2.757], [0.497, 7.578, 10.219], [7.846, 10.549, 1.683], [3.479, 8.291, 5.649], [7.268, 2.202, 9.707]]}}, "structure_relaxed_by_dft": {"cubic_cell_side_angstrom": 10.916, "positions_angstrom": {"Ga": [[2.738, 5.808, 8.47], [6.148, 3.202, 4.039], [6.078, 9.007, 7.662], [4.811, 6.917, 10.681], [7.016, 6.176, 5.665], [7.111, 4.52, 1.376], [1.268, 3.326, 4.645]], "In": [[1.934, 4.263, 0.236], [0.578, 2.081, 7.753], [6.335, 5.232, 8.773], [9.824, 2.284, 1.005], [6.178, 7.681, 2.643], [9.919, 5.342, 2.14], [3.078, 0.661, 5.78], [8.227, 7.55, 0.16], [8.825, 10.413, 9.044], [10.1, 0.896, 4.227], [5.123, 10.133, 10.795], [0.804, 6.387, 4.881], [3.738, 4.772, 2.869], [4.733, 2.356, 0.806], [7.972, 9.101, 5.24]], "O": [[4.441, 9.997, 5.197], [7.337, 7.712, 7.02], [2.103, 9.731, 6.264], [7.671, 6.241, 1.777], [2.258, 4.884, 4.57], [10.883, 0.679, 6.14], [10.735, 0.509, 8.982], [9.437, 8.402, 9.577], [7.949, 1.187, 8.106], [0.675, 2.165, 3.382], [6.777, 10.278, 6.411], [8.408, 5.638, 8.76], [1.986, 6.191, 10.11], [4.448, 8.335, 7.392], [7.011, 9.922, 3.475], [7.321, 4.421, 4.729], [8.189, 0.67, 10.849], [9.282, 9.088, 1.525], [6.201, 3.153, 8.15], [9.031, 3.126, 10.128], [4.439, 8.974, 2.683], [8.836, 5.878, 6.145], [7.228, 7.401, 4.347], [3.113, 0.261, 0.506], [10.846, 7.651, 6.238], [5.362, 1.289, 9.926], [6.717, 8.983, 0.951], [2.254, 5.832, 1.882], [10.621, 4.407, 4.599], [2.557, 6.535, 6.707], [8.581, 3.707, 2.096], [0.886, 10.537, 3.088], [6.545, 6.836, 10.143], [10.054, 6.257, 0.161], [0.649, 1.103, 0.634], [1.932, 2.39, 6.064], [3.279, 4.149, 7.587], [5.67, 3.703, 2.302], [2.95, 2.966, 1.843], [4.391, 5.853, 9.277], [6.087, 1.44, 4.512], [0.19, 3.921, 1.231], [5.737, 5.478, 6.759], [6.594, 9.723, 9.254], [2.043, 7.968, 3.938], [10.034, 3.581, 7.406], [3.839, 8.433, 0.089], [3.627, 3.362, 10.253], [3.401, 0.92, 3.603], [4.757, 6.422, 1.655], [10.431, 6.954, 3.302], [1.157, 8.361, 1.16], [6.438, 3.771, 10.736], [9.017, 0.989, 2.496], [0.001, 6.379, 8.509], [9.282, 9.379, 7.205], [5.767, 0.585, 1.644], [8.478, 2.019, 5.455], [1.336, 9.138, 9.329], [9.877, 9.609, 4.501], [4.41, 6.696, 4.639], [4.491, 3.771, 4.61], [0.889, 3.637, 9.344], [4.719, 1.398, 6.936], [2.468, 1.182, 8.558]], "Sn": [[0.143, 9.633, 6.329], [4.111, 2.483, 8.533], [6.741, 1.332, 6.49], [5.122, 10.759, 3.486], [2.962, 7.756, 1.967], [9.041, 3.937, 5.721], [1.536, 0.077, 10.018], [9.264, 7.242, 7.656], [10.073, 4.618, 9.241], [3.931, 5.142, 5.931], [1.974, 1.094, 2.181], [10.86, 8.837, 2.751], [0.494, 7.57, 10.206], [7.825, 10.543, 1.689], [3.476, 8.272, 5.646], [7.266, 2.2, 9.686]]}}, "run_times": ["melt and quench on the learned potential PET-MAD-S 1.6, 6 runs (98 to 103 atoms): 2,195 to 6,760 s each on 16 vCPUs (AMD EPYC, Intel Xeon).", "r²SCAN response to a field in our DFT code, 4 runs (98 to 103 atoms): 27 to 32 s each on one H100."]}